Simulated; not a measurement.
{"formula": "BaIrAl2", "space_group": "Cmcm", "property": "phonon-limited electrical resistivity", "method": {"name": "Harmonic phonons and their coupling to the electrons by linear response in r²SCAN, without spin–orbit coupling, and then the Boltzmann equation, whose result our own script scales to the converged plasma energy", "program": "dft", "known_error": "In our tests it gave 0.35 to 1.6 times the measured resistivities of 37 compounds, and typically 0.85 times."}, "notes": ["The mesh of phonons stands for a supercell 12 Å wide. The electrons' smearing of 0.4 eV, with which the phonons were calculated, can hide a weak charge-density wave. For the sums over the Fermi surface, the phonons and their coupling were interpolated onto a much denser mesh.", "The resistivity that is given without an axis is the inverse of the conductivity's mean over directions, the mean free path is a mean too, and the plasma energy a root mean square.", "Spin–orbit coupling is left out, which may matter with Ir.", "In our tests on 20 superconductors, λ in r²SCAN was typically 1.5 times the value inferred from experiment."], "caution": "Some of these results are doubtful; see the notes after them.", "structure": {"cell": {"a": 4.276, "b": 12.299, "c": 7.306}, "sites": [["Ba", "4c", 0, 0.043, 0.25], ["Ir", "4c", 0, 0.7827, 0.25], ["Al", "8f", 0, 0.3054, 0.0642]], "relaxed_in": "r²SCAN", "starting_structure": "a calculated one from the Alexandria database"}, "values": {"resistivity_300K_microohm_cm": 30, "resistivity_by_axis_300K_microohm_cm": {"a": 23, "b": 110, "c": 21}, "resistivity_rise_300K_percent_per_K": 0.37, "resistivity_77K_microohm_cm": 5.0, "resistivity_of_8nm_wire_along_best_of_three_axes_300K_microohm_cm": 33, "current_weighted_mean_free_path_300K_nm": 8.1, "drude_lifetime_300K_fs": 12, "electronic_thermal_conductivity_by_wiedemann_franz_300K_W_per_m_K": 25, "plasma_energy_eV": 3.6, "plasma_energy_by_axis_eV": {"a": 4.2, "b": 1.9, "c": 4.3}, "root_mean_square_fermi_speed_1e6_m_per_s": 0.56, "states_of_both_spins_at_fermi_level_per_eV_per_atom": 0.38, "electron_phonon_coupling_lambda": 0.35, "transport_electron_phonon_coupling": 0.34, "phonon_energy_below_which_half_of_the_transport_coupling_lies_meV": 12, "phonon_energy_below_which_half_of_the_resistivity_at_77K_lies_meV": 9.9}, "ground_state": {"method": "r²SCAN", "program": "dft", "energy_above_hull_meV_per_atom": 0, "magnetic_order": "none"}, "notes_on_the_results": {"notes": ["A separate calculation in PBEsol, with spin–orbit coupling, gave 45 μΩ cm at 300 K, so either value may be well off.", "In μΩ cm, the resistivity is 1207 times the transport coupling, λ_tr, over the square of the plasma energy in eV, times 0.95 for how fully 300 K excites the phonons, and times 1.01 for the rest: the current favours the states that scatter least, and the bands change within kT of the Fermi level. The rise with temperature and the value at 77 K are by Ziman's formula, which at 77 K lay 10 to 80% above the full Boltzmann equation in our tests.", "The wire is a square one along c, the best of three directions at right angles, whose walls scatter every electron diffusely. Wires in other directions may differ: in our two tests on cubic metals, they gave up to 7% more in NiAl, and about twice as much in ReO₃.", "The mean free path isn't scaled to the converged plasma energy, and its convergence with the mesh for the Fermi surface wasn't checked. With an eighth of the points on the mesh for the Fermi surface, the resistivity comes out within 1%, and the wire's differs by 1%. The full mesh's density of states is within 3% of the converged one. The phonons' own mesh wasn't refined. At q = (0, 0, 0.5), q = (0, 1, 0), q = (0.5, 0.5, 0) and q = (0.5, 0.5, 0.5) in the reciprocal axes of the cell that is given, where a distortion would double the primitive cell, the phonons are merely interpolated, so an instability there could be missed."]}, "run_times": {"this_property": ["r²SCAN single point, 2 runs (8 atoms): 10 s (48 k-points) and 26 s (480 k-points) on 4 vCPUs (Intel Xeon).", "r²SCAN relaxation, 2 runs (8 atoms): 12 s (480 k-points, 5 steps) and 14 s (225 k-points, 4 steps) on 16 vCPUs (Intel Xeon).", "r²SCAN DFPT electron–phonon coupling with its ground state, Boltzmann resistivity and Eliashberg equations (8 atoms, 162 k-points, 6-point q-mesh, 3,072-point fine k- and q-mesh): 28 min on 60 vCPUs (Intel Xeon).", "Together these used 28 vCPU-hours."]}}